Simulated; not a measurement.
{"film": "amorphous In–Ga oxide (In:Ga = 3:1)", "defect": "one added H", "method": "Plane-wave PAW DFT in VASP 6.6.1, with the potentials In_d, Ga_d_GW, Zn, O and H, at 450 eV, in a periodic amorphous cell of about 72 metal atoms, made self-consistent at the one k-point (¼, ¼, ¼). Each run begins with a rough one in PBEsol, which in a charged cell gives a BRMIX warning, as it starts from neutral atoms. Every run is a single point at a structure that r²SCAN relaxed in our DFT code, in a cell that a learned potential had quenched. A defect's structure is a minimum from a search about one site. It needn't be the lowest there, nor its charge the stable one. The cell has one defect for about 100 O, and a uniform background cancels any charge. Its O are matched to the perfect film's by the least movement, which also names any vacant site, and a distance from the defect is from the nearest of that site and its H. r²SCAN and LAK are meta-GGAs, and HSE06 is a screened hybrid. A quadrupole coupling, as NMR sees it, is C_Q = eQV_zz/h, where V_zz is the largest principal value in size of the electric field gradient at the nucleus, with the atoms at rest and no spin. η is that tensor's asymmetry, from 0 to 1, and near 1 the sign of C_Q means little. Q is 2.85783 for ²H, −25.58 for ¹⁷O, 772 for ¹¹⁵In, 107 for ⁷¹Ga and 122 for ⁶⁷Zn, in mb (Pyykkö, Mol. Phys. 116, 1328, 2018), the last good to 8%. The cores are frozen, so their polarisation is left out. The atoms described are any H, any hydroxyl's O, the nearest metal to any H on metal and, where electrons are trapped, the nearby metal or pair of metals whose spheres gain most s electrons in r²SCAN. Beside an H, those must also match the metals that hold the electrons in our DFT code. If that leaves no O or no metal, the most changed one is added, which is that within 4 Å whose 1s level the defect moves most, up or down. In, Ga and Zn count as bonded to O within 2.65, 2.35 and 2.5 Å, and to H within 2.45, 2.2 and 2.25, and H to O within 1.3.", "film's_making": "The film is modelled by 8 cubic, periodic and stoichiometric cells of 180 atoms, with no surface and no hydrogen of their own. A learned potential cooled each from a melt, at 10 K/ps from 1,900 to 700 K, at no pressure. r²SCAN relaxed the cells to zero pressure, though a cube keeps a shear stress of about 1 GPa, and aged them: it put a vacancy (neutral, and +2) or a proton at each O, or a hydride beside each metal atom, relaxed, undid that and relaxed again, and kept any form that was over 0.04 eV lower with no O–O or metal–metal bond. A wider search can still find lower ones. A sputtered or ALD film isn't made so, and its structure may differ.", "known_errors": "Against PySCF's r²SCAN with all electrons in 11 small molecules, the gradients at In, Ga and Zn were on average 10 to 12% too small with the usual potentials, and 2 to 4% with semicore ones, which free the next s and p shells. With either they were about 4% too small at O, and 3% too large at H. In four cells of amorphous InGaZnO₄, semicore potentials raised In's by 10%, Ga's by 9% and Zn's by 4%. No value here is corrected for that. In five defects' cells with the usual potentials, a cutoff of 600 eV or four k-points moved an element's in r²SCAN by under 1% on average. No larger cell was tried, and no second code has repeated a film.", "lab_check": "Against seven measured couplings of Zn, Ga and O in crystalline oxides and hydroxides, r²SCAN's median miss was 20%, which misses our bar of 15%, LAK's 20% and HSE06's 18%. r²SCAN's were 20 to 26% too small at three Ga, 43% at the one Zn, and up to 17% too large at three O. With semicore potentials, which we tried afterwards, its median miss was 18%. We found none at In or H, or in a film.", "series": "Quadrupole couplings: added H atoms in amorphous In–Ga oxide (In:Ga = 3:1)", "cell": {"name": "cell 4, site 89", "atoms_with_no_defect": "In54 Ga18 O108", "side_Å": 13.26, "film's_density_g/cm³": 6.51}, "charge": "+1", "hydrogen_is": "a hydroxyl", "atoms_within_4_Å_of_the_defect_or_described_below,_by_their_numbers_in_this_cell,_xyz_in_Å": "H 180: 0.00 0.00 0.00; O 125: 0.51 0.67 0.49; O 126: -1.93 -0.59 0.25; O 114: 1.40 -2.10 -0.24; In 20: 2.11 -0.65 1.29; In 50: -1.79 1.16 1.58; In 25: 1.87 1.88 -0.85; Ga 67: -2.58 0.08 -1.34; O 121: 0.78 -1.84 2.51; O 123: 2.41 0.43 -2.19; O 106: -1.86 1.39 -2.46; O 89: -2.86 1.89 -0.13; O 84: 0.35 3.07 -1.57; In 2: 0.27 -3.39 0.87; O 142: -0.80 3.16 1.40; O 76: 3.51 0.59 0.23; O 131: -0.49 1.19 3.33; O 83: 0.95 -1.60 -3.20; In 32: 0.96 2.60 2.46; O 161: -2.54 -1.51 -2.37; O 93: 2.40 1.02 2.78; O 132: -2.51 -0.55 2.89; In 46: -1.47 3.57 -0.64; In 9: -3.11 -2.07 1.23; In 53: -0.57 -0.98 3.78; O 149: 2.26 3.12 0.86", "about_this_form": ["A wider search in r²SCAN has since found a lower form at this site and charge."], "nuclei": [{"nucleus": "²H of atom 180", "is": "a hydroxyl's H", "neighbours_(and_how_many_O_each_metal_has)": "nearest O at 0.975 and 2.03 Å; its O has In at 2.22 Å (6 O), In at 2.26 Å (6 O), In at 2.60 Å (7 O)", "C_Q_MHz": {"r²SCAN": 0.271, "LAK": 0.27, "HSE06": 0.273}, "η": {"r²SCAN": 0.02, "LAK": 0.02, "HSE06": 0.02}}, {"nucleus": "¹⁷O of atom 125", "is": "a hydroxyl's O", "neighbours_(and_how_many_O_each_metal_has)": "In at 2.22 Å (6 O), In at 2.26 Å (6 O), In at 2.60 Å (7 O); H at 0.975 Å", "from_the_defect_Å": 0.97, "in_the_perfect_film": "In at 2.14 Å (6 O), In at 2.19 Å (6 O), In at 2.19 Å (6 O), In at 2.35 Å (6 O)", "moved_from_there_Å": 0.36, "in_the_perfect_film_in_r²SCAN": {"C_Q_MHz": 2.92, "η": 0.85}, "C_Q_MHz": {"r²SCAN": -5.65, "LAK": -5.9, "HSE06": -5.65}, "η": {"r²SCAN": 0.04, "LAK": 0.02, "HSE06": 0.05}}, {"nucleus": "¹¹⁵In of atom 32", "is": "the most changed metal within 4 Å", "neighbours": "O at 2.04, 2.13, 2.13, 2.16 and 2.20 Å; nearest metal Ga at 3.20 Å", "from_the_defect_Å": 3.71, "in_the_perfect_film": "O at 2.07, 2.14, 2.15, 2.17, 2.21 and 2.35 Å; nearest metal In at 3.08 Å", "moved_from_there_Å": 0.09, "in_the_perfect_film_in_r²SCAN": {"C_Q_MHz": 68, "η": 0.84}, "C_Q_MHz": {"r²SCAN": 55, "LAK": 54, "HSE06": 60}, "η": {"r²SCAN": 0.7, "LAK": 0.69, "HSE06": 0.64}}], "other_atoms_within_4_Å": {"columns": "the atom (and its neighbours), its distance from the defect in Å, C_Q in MHz in the perfect film in r²SCAN, the same here in r²SCAN, LAK and HSE06, and η here in r²SCAN", "rows": ["O 126 (In2Ga) 2.03 3.99 3.46 3.17 3.66 0.42", "O 114 (In3) 2.54 6.01 5.55 5.08 5.84 0.16", "In 20 (6 O) 2.56 201 170 168 178 0.58", "In 50 (7 O, was 6 O) 2.66 -163 242 240 251 0.45", "In 25 (6 O) 2.79 -140 -182 -181 -190 0.76", "Ga 67 (5 O) 2.91 -19.2 -17.3 -17.4 -18.0 0.41", "O 121 (In4) 3.21 -2.95 -3.06 -2.83 -3.24 0.35", "O 123 (In2Ga) 3.28 5.77 5.64 5.25 5.87 0.20", "O 106 (InGa2) 3.38 5.42 5.16 4.92 5.33 0.73", "O 89 (In4Ga) 3.43 2.13 2.22 2.15 2.30 0.19", "O 84 (In3) 3.47 5.38 5.46 5.07 5.74 0.29", "In 2 (5 O) 3.51 -260 -236 -234 -249 0.17", "O 142 (In4) 3.55 2.31 2.05 1.90 2.20 0.40", "O 76 (In4) 3.56 3.04 2.88 2.68 3.00 0.40", "O 131 (In3Ga) 3.57 -2.68 -2.32 -2.28 2.34 0.94", "O 83 (In2Ga) 3.70 6.30 6.18 5.68 6.46 0.35", "O 161 (InGa2) 3.79 6.15 6.19 5.70 6.45 0.36", "O 93 (In4) 3.81 -1.89 2.10 1.99 2.16 0.69", "O 132 (In3Ga) 3.87 -3.00 -2.86 -2.80 -2.87 0.64", "In 46 (6 O) 3.92 166 166 164 174 0.90", "In 9 (6 O) 3.93 -225 -234 -234 -246 0.49", "In 53 (5 O) 3.94 -147 -154 -153 -163 0.58", "O 149 (In4) 3.95 -3.16 -2.99 -2.76 -3.12 0.64"]}, "run_times": ["r²SCAN ground state, with core levels and field gradients, in VASP, 2 runs (180 to 181 atoms): 552 to 823 s each on 16 vCPUs (AMD EPYC).", "LAK ground state, with core levels and field gradients, in VASP (181 atoms): 957 s on 16 vCPUs (Intel Xeon).", "HSE06 ground state, with core levels and field gradients, in VASP (181 atoms): 3,371 s on 16 vCPUs (AMD EPYC)."]}